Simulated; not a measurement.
{"formula": "NiCu2Au2", "space_group": "C2/m", "property": "Bader charges", "method": {"name": "r²SCAN, with Bader's analysis of the density", "program": "our DFT code", "known_error": "In our tests on over 100 crystals, our DFT code's and VASP's mean charges of an element differed by 0.01 e in the median, and by about 0.3 e at most, in perchlorates, where our DFT code's match a calculation with all the electrons."}, "notes": ["A Bader charge is not an oxidation state: in a salt it's usually smaller, and in an alloy it also counts how the atoms share the space.", "Our own script averages the atoms' charges, and gives any maximum of the density on a bond between two like atoms of a non-metal or metalloid to those atoms.", "Electrons between the atoms, as in an electride, count as an atom's unless the density has a maximum there.", "The values leave out spin–orbit coupling."], "structure": {"cell": {"a": 8.327, "b": 3.82, "c": 5.897, "beta": 132.88}, "sites": [["Ni", "2a", 0, 0, 0], ["Cu", "4i", 0.1982, 0, 0.591], ["Au", "4i", 0.4083, 0, 0.1987]], "relaxed_in": "r²SCAN", "starting_structure": "a calculated one from the Alexandria database"}, "values": {"mean_charges_e": {"Ni": 0.23, "Cu": 0.28, "Au": -0.39}, "mean_basin_volumes_Å3": {"Ni": 11.3, "Cu": 11.2, "Au": 17.6}}, "ground_state": {"method": "r²SCAN", "program": "our DFT code", "energy_above_hull_meV_per_atom": 75, "magnetic_order": "none"}, "run_times": {"this_property": ["Our DFT code, r²SCAN single point with Bader charges (5 atoms, 1,296 k-points): 39 s on 4 vCPUs (AMD EPYC)."]}}